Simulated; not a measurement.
{"formula": "CaIrGa5", "space_group": "P4/mmm", "property": "Bader charges", "method": {"name": "r²SCAN, with Bader's analysis of the density", "program": "our DFT code", "known_error": "In our tests on over 100 crystals, our DFT code's and VASP's mean charges of an element differed by 0.01 e in the median, and by about 0.3 e at most, in perchlorates, where our DFT code's match a calculation with all the electrons."}, "notes": ["Sites are numbered by element in the order of the structure's list, and are given only where an element's atoms differ by 0.05 e or more.", "A Bader charge is not an oxidation state: in a salt it's usually smaller, and in an alloy it also counts how the atoms share the space.", "Our own script averages the atoms' charges, and gives any maximum of the density on a bond between two like atoms of a non-metal or metalloid to those atoms.", "Electrons between the atoms, as in an electride, count as an atom's unless the density has a maximum there.", "The values leave out spin–orbit coupling."], "values": {"mean_charges_e": {"Ca": 1.26, "Ir": -1.45, "Ga": 0.04}, "charges_of_unlike_sites_e": {"Ga1": -0.5, "Ga2": 0.17}, "mean_basin_volumes_Å3": {"Ca": 12.5, "Ir": 23.1, "Ga": 18.4}}, "structure": {"cell": {"a": 4.339, "c": 6.791}, "sites": [["Ca", "1a", 0, 0, 0], ["Ir", "1b", 0, 0, 0.5], ["Ga", "1c", 0.5, 0.5, 0], ["Ga", "4i", 0, 0.5, 0.3029]], "relaxed_in": "r²SCAN", "starting_structure": "a calculated one from the Alexandria database"}, "ground_state": {"method": "r²SCAN", "program": "our DFT code", "energy_above_hull_meV_per_atom": 60, "magnetic_order": "none"}, "run_times": {"this_property": ["Our DFT code, r²SCAN single point with Bader charges (7 atoms, 640 k-points): 18 s on 4 vCPUs (AMD EPYC)."]}}